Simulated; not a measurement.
{"formula": "TaAlSi", "space_group": "Fdd2", "property": "plasma frequency and Fermi velocity", "method": {"name": "r²SCAN", "program": "The DFT code and BoltzTraP2 26.3.1", "known_error": "In our tests on 28 metals, its plasma frequencies missed the measured ones by 13% in the median and were mostly too high, most of all in the magnets Fe and FeSn, at 1.7 and 2.6 times the measured."}, "notes": ["BoltzTraP2 interpolated the bands from 365 irreducible k-points. The sums over the Fermi surface are at 300 K, without spin–orbit coupling. The plasma frequency is Drude's, unscreened. All electrons are taken to have one mean free path λ, which isn't calculated. Correlations that make electrons heavier are left out."], "structure": {"cell": {"a": 4.964, "b": 8.835, "c": 8.396}, "sites": [["Ta", "8a", 0, 0, 0], ["Al", "8a", 0, 0, 0.341], ["Si", "8a", 0, 0, 0.6679]], "relaxed_in": "r²SCAN", "starting_structure": "a calculated one from the Alexandria database"}, "values": {"plasma_frequency_eV": 4.41, "rms_fermi_velocity_1e5_m_per_s": 6.26, "resistivity_times_mean_free_path_1e-16_ohm_m2": 17.0, "lowest_plasma_frequency_eV": 4.36, "highest_plasma_frequency_eV": 4.5, "resistivity_times_mean_free_path_along_best_axis_1e-16_ohm_m2": 16.7, "resistivity_times_mean_free_path_along_worst_axis_1e-16_ohm_m2": 17.2}, "ground_state": {"method": "r²SCAN", "program": "dft", "energy_above_hull_meV_per_atom": 69, "magnetic_order": "none"}, "notes_on_the_results": {"notes": ["The plasma frequency is 4.50 eV along c, 4.37 along a and 4.36 along b, with a root mean square of 4.41. On their own k-mesh, these sums have 0.29 states per eV and atom at the Fermi level.", "The resistivity times λ is 16.7 × 10⁻¹⁶ Ω m² along a, 16.9 along c and 17.2 along b, with a harmonic mean of 17.0."]}, "run_times": {"this_property": ["r²SCAN single point with band energies, 2 runs (6 atoms, 8×8×8 k-mesh): 15 s (bands at 160 k-points) and 17 s (bands at 320 k-points) on 4 vCPUs (AMD EPYC).", "r²SCAN single point with band energies (6 atoms, 8×8×8 k-mesh, bands at 365 k-points): 7 s on 16 vCPUs (AMD EPYC).", "BoltzTraP2, band interpolation and Boltzmann transport, 2 runs (6 atoms, 4 bands): 11 s (365 irreducible k-points) and 13 s (160 irreducible k-points) on 4 vCPUs (Intel Xeon).", "Together these used 5.6 vCPU-minutes."]}}